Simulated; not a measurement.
{"formula": "C6H5N3O", "space_group": "P2_1/c", "property": "relaxed structure and formation energy", "method": {"name": "r²SCAN+rVV10", "program": "dft", "known_error": "On molecular and organic crystals with hydrogen in our tests, none with a Hubbard U, it put 14 formation energies 0.1 eV per atom below their measured enthalpies, and made volumes 5% too small, on average. Its competing phases and elements may have used any of our builds. Put on one zero, their energies agreed within 0.13 meV per atom in nine of ten, but about one magnetic run in fifty ended in another state."}, "notes": ["The hull is built from a list of measured and predicted phases of these elements, in the same method. Most of those were relaxed by a learned potential and then loosely by DFT, which in a few left the potential's cell as it was.", "The formation energy leaves out zero-point energy, which matters with so much hydrogen, and in our tests those of compounds rich in N–H bonds lay 0.06 to 0.19 eV per atom below their measured enthalpies.", "The cohesive energy is relative to free atoms, and not to free molecules.", "An organic compound can lie far above the hull and still keep, since its bonds change only over high barriers.", "The groups are judged by their atoms' distances, and leave out bonds to metals.", "A label such as C1 counts that element's sites, in the structure's order.", "The formation energy is relative to graphite, H₂ molecules, O₂ molecules and N₂ molecules.", "Our list of phases has no other structure of this formula, so none was compared.", "In a crystal of molecules, the gap in r²SCAN+rVV10 was typically 35 to 45% narrower than by G₀W₀ in our tests."], "structure": {"cell": {"a": 4.761, "b": 19.764, "c": 6.814, "beta": 117.01}, "sites": [["C", "4e", 0.0141, 0.1168, 0.0663], ["C", "4e", 0.1103, 0.6912, 0.2318], ["C", "4e", 0.1157, 0.1429, 0.2802], ["C", "4e", 0.1934, 0.0678, 0.0212], ["C", "4e", 0.3393, 0.692, 0.449], ["C", "4e", 0.4531, 0.5765, 0.0883], ["H", "4e", 0.11, 0.7203, 0.0978], ["H", "4e", 0.2337, 0.5578, 0.9568], ["H", "4e", 0.3975, 0.639, 0.7376], ["H", "4e", 0.3902, 0.5149, 0.3095], ["H", "4e", 0.4478, 0.2219, 0.9734], ["O", "4e", 0.135, 0.0414, 0.8405], ["N", "4e", 0.2643, 0.6474, 0.5703], ["N", "4e", 0.3864, 0.1219, 0.4571], ["N", "4e", 0.4616, 0.05, 0.2094]], "relaxed_in": "r²SCAN+rVV10", "before_relaxation": {"source": "a measured one from the Crystallography Open Database", "space_group": "P2_1/c", "cell": {"a": 4.831, "b": 19.976, "c": 6.94, "beta": 117.65}, "sites": [["C", "4e", 0.0261, 0.1172, 0.0678], ["C", "4e", 0.0957, 0.6911, 0.2378], ["C", "4e", 0.127, 0.1431, 0.2766], ["C", "4e", 0.2017, 0.068, 0.0237], ["C", "4e", 0.3222, 0.692, 0.4504], ["C", "4e", 0.4456, 0.5772, 0.0909], ["H", "4e", 0.0897, 0.7177, 0.1224], ["H", "4e", 0.2559, 0.5616, 0.9746], ["H", "4e", 0.3633, 0.6396, 0.7108], ["H", "4e", 0.4099, 0.5201, 0.3028], ["H", "4e", 0.4973, 0.2197, 0.9937], ["O", "4e", 0.1372, 0.0418, 0.8437], ["N", "4e", 0.2517, 0.6474, 0.5707], ["N", "4e", 0.3986, 0.1225, 0.4546], ["N", "4e", 0.4675, 0.0506, 0.209]]}}, "values": {"formation_energy_eV_per_atom": -0.179, "energy_above_hull_meV_per_atom": 166, "cohesive_energy_eV_per_atom": 5.19, "band_gap_eV": 3.42, "gap_is_direct": true, "least_direct_gap_eV": 3.42, "density_g_per_cm3": 1.57, "volume_Å3_per_atom": 9.52, "magnetic_order": "none", "covalent_groups_of_non_metals_per_formula_unit": {"C6H5N3O": 1}, "dimensions_of_bonding": 0, "is_polar": false, "nearest_neighbours_Å": {"H–N": 1.04, "C–H": 1.08, "C–O": 1.25, "C–N": 1.3}, "neighbours": {"C1 and C3": "1 N at 1.37 Å and 2 C at 1.41 Å", "C2": "1 H at 1.08 Å and 2 C at 1.38 and 1.41 Å (C–C–C 106°)", "C4": "1 O at 1.25 Å, 1 N at 1.38 Å and 1 C at 1.41 Å", "C5": "1 H at 1.08 Å, 1 N at 1.36 Å and 1 C at 1.38 Å (N–C–C 110°)", "C6": "1 H at 1.09 Å and 2 N at 1.30 and 1.35 Å (N–C–N 125°)", "H1, H2 and H5": "1 C at 1.08 to 1.09 Å", "H3": "1 N at 1.04 Å, facing 1 N at 1.89 Å (N–H···N 176°)", "H4": "1 N at 1.04 Å, facing 1 O at 1.73 Å (N–H···O 178°)", "O": "1 C at 1.25 Å", "N1 and N3": "1 H at 1.04 Å and 2 C at 1.35 to 1.38 Å (C–N–C 108 to 125°)", "N2": "2 C at 1.30 and 1.37 Å (115° apart)"}, "lowest_mixture_of_other_formulas": [{"formula": "NH4CH2O2N", "space_group": "Ibam", "share_of_atoms": 0.367, "formation_energy_eV_per_atom": -0.731, "structure_is_from": "the Materials Project"}, {"formula": "C3H6N6", "space_group": "P2_1/c", "share_of_atoms": 0.333, "formation_energy_eV_per_atom": -0.23}, {"formula": "C", "share_of_atoms": 0.3}], "energy_above_that_mixture_meV_per_atom": 166}, "measured": ["The calculation began from the structure of COD 2018793 (doi:10.1107/S0108270112050767).", "Measured: volume 9.89 Å³/atom (100 K, diffraction)."], "notes_on_the_results": {"notes": ["DFT reaches this structure both by itself and after a learned potential has taken the relaxation's first steps. No distortion of lower symmetry was looked for, except any that an order of spins or orbitals brings, so the crystal may be unstable against one.", "The strongest bonds, judged by their lengths, form separate C₆H₅ON₃ groups, and the shortest contact between those is H–O at 1.73 Å. Between atoms other than H it is O–N at 2.77 Å.", "The relaxed crystal is itself among the listed phases, and the Materials Project or the COD lists a sample in its space group.", "No moments survive from a start with parallel spins.", "The band gap is direct, at the zone-boundary point k = (0.5, 0, 0). Here k is in the reciprocal axes of the conventional cell."]}, "run_times": {"relaxation_and_ground_state": ["The learned potential PET-MAD, first guess at the structure, which DFT may not use (60 atoms): 36 s on 4 vCPUs (AMD EPYC).", "r²SCAN+rVV10 single point, 2 runs (60 atoms, 20 k-points, spin-polarised): 13 to 15 s each on 16 vCPUs (AMD EPYC).", "r²SCAN+rVV10 relaxation, 4 runs (60 atoms): from 14 s (70 k-points, 2 steps) to 41 s (20 k-points, 15 steps) on 16 vCPUs, summing to 87 s.", "r²SCAN+rVV10 single point with band energies, 3 runs (60 atoms, 20 k-points): from 13 s (bands at 17 k-points) to 20 s (bands at 60 k-points) on 16 vCPUs (AMD EPYC), summing to 48 s.", "Together these used 46 vCPU-minutes."]}}